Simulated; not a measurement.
{"formula": "SrNiBN", "space_group": "P4/nmm", "property": "relaxed structure and formation energy", "method": {"name": "r²SCAN", "program": "dft", "known_error": "On compounds other than oxides and halides in our tests, it missed measured formation enthalpies by 0.06 eV per atom and volumes by 1.6% on average. Its competing phases and elements may have used any of our builds. Put on one zero, their energies agreed within 0.13 meV per atom in nine of ten, but about one magnetic run in fifty ended in another state."}, "notes": ["A learned potential took the relaxation's first steps, and DFT finished it. No distortion of lower symmetry was looked for, except any that an order of spins or orbitals brings, so the crystal may be unstable against one.", "The hull is built from a list of measured and predicted phases of these elements, in the same method. Most of those were relaxed by a learned potential and then loosely by DFT, which in a few left the potential's cell as it was.", "In our tests the cohesive energies of 22 transition metals missed by 0.4 eV per atom on average, and a compound carries its elements' errors in proportion.", "Our list of phases has no other structure of this formula, so none was compared."], "caution": "Some of these results are doubtful; see the notes after them.", "values": {"formation_energy_eV_per_atom": -0.834, "energy_above_hull_meV_per_atom": 29, "cohesive_energy_eV_per_atom": 5.19, "band_gap_eV": 0.0, "states_at_fermi_level_per_eV_per_atom": 0.08, "unenhanced_sommerfeld_coefficient_mJ_per_K2_per_mol_of_atoms": 0.2, "density_g_per_cm3": 5.4, "volume_Å3_per_atom": 13.15, "magnetic_order": "none", "dimensions_of_bonding": 3, "is_polar": false, "nearest_neighbours_Å": {"B–N": 1.39, "Ni–B": 2.14, "Sr–N": 2.62}, "neighbours": {"Sr": "5 N (4 at 2.62 and 1 at 2.68 Å) [SrN₅ square pyramid]", "Ni": "4 B at 2.14 Å and 4 Ni at 2.62 Å [NiB₄ tetrahedron, angles 105 to 120°]", "B": "1 N at 1.39 Å and 4 Ni at 2.14 Å", "N": "1 B at 1.39 Å and 5 Sr (4 at 2.62 and 1 at 2.68 Å)"}, "shortest_distances_of_other_pairs_Å": {"Sr–B": 3.0, "Sr–Ni": 3.15, "Sr–Sr": 3.69}, "lowest_mixture_of_other_formulas": [{"formula": "Sr3B2N4", "space_group": "P2_12_12_1", "share_of_atoms": 0.562, "formation_energy_eV_per_atom": -1.288, "structure_is_from": "OQMD"}, {"formula": "SrNi12B6", "space_group": "R-3m", "share_of_atoms": 0.396, "formation_energy_eV_per_atom": -0.351, "structure_is_from": "the Materials Project"}, {"formula": "Sr", "share_of_atoms": 0.042}], "energy_above_that_mixture_meV_per_atom": 29}, "structure": {"origin_choice": 2, "cell": {"a": 3.699, "c": 7.689}, "sites": [["Sr", "2c", 0.25, 0.25, 0.3312], ["Ni", "2a", 0.75, 0.25, 0], ["B", "2c", 0.25, 0.25, 0.8602], ["N", "2c", 0.25, 0.25, 0.6798]], "relaxed_in": "r²SCAN", "before_relaxation": {"source": "a calculated one from the Open Quantum Materials Database", "space_group": "P4/nmm", "origin_choice": 2, "cell": {"a": 3.719, "c": 7.675}, "sites": [["Sr", "2c", 0.25, 0.25, 0.33], ["Ni", "2a", 0.75, 0.25, 0], ["B", "2c", 0.25, 0.25, 0.8598], ["N", "2c", 0.25, 0.25, 0.679]]}}, "notes_on_the_results": {"notes": ["The states at the Fermi level are averaged over about 0.1 eV. Its bands overlap so little that this average may be what gives it most of them, so they and the Sommerfeld coefficient are only rough.", "Through its 5 N, Sr shares edges with 8 Sr, and corners with 4 Sr (Sr–N–Sr 176°). That count leaves out Ni and B.", "The formation energy is relative to fcc Sr (ferromagnetic in r²SCAN, unlike the real metal; the moments lower that metal by about 8 meV per Sr atom), ferromagnetic fcc Ni, α-rhombohedral B and N₂ molecules.", "No lower state came from starting with parallel spins.", "It has no gap, as the valence and conduction bands overlap, by at least 0.13 eV.", "Its bands, in r²SCAN, touch or overlap only slightly, and that functional can close a real gap."]}, "run_times": {"relaxation_and_ground_state": ["The learned potential PET-OMat, first guess at the structure, which DFT may not use (8 atoms): 12 s on 4 vCPUs (AMD EPYC).", "r²SCAN single point, 5 runs (8 atoms): from 7 s (294 k-points, light settings) to 10 s (294 k-points, spin-polarised, light settings) on 4 vCPUs (AMD EPYC), summing to 46 s.", "r²SCAN relaxation (8 atoms, 384 k-points, 6 steps): 16 s on 4 vCPUs (AMD EPYC).", "r²SCAN single point with band energies, 3 runs (8 atoms, 432 k-points): from 8 s (bands at 6 k-points) to 20 s (bands at 205 k-points) on 4 vCPUs (AMD EPYC), summing to 39 s.", "r²SCAN single point with band energies (8 atoms, 432 k-points, bands at 615 k-points): 11 s on 16 vCPUs (AMD EPYC).", "Together these used 10 vCPU-minutes."]}}